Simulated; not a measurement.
{"formula": "Ca2Rh4ZnSn3", "space_group": "P-4m2", "property": "electric field gradients and quadrupole couplings", "method": {"name": "r²SCAN", "program": "dft", "known_error": "In our tests on 74 crystals, 83 quadrupole couplings of various elements lay typically 10% from the measured ones, and within 25% four times in five, though small ones can be far off."}, "notes": ["The gradients are for atoms at rest. Vzz is the tensor's principal value of largest size. A coupling is the size of eQVzz/h, for the isotope's tabulated quadrupole moment Q (Stone, IAEA, INDC(NDS)-0833, 2021). A site's number counts its element's sites in the structure's order.", "Spin–orbit coupling is left out, which can move the gradients at and beside Sn. In our tests it moved some heavy elements' by next to nothing, and Bi's in Bi₂Se₃ by over half."], "caution": "Some of these results are doubtful; see the notes after them.", "values": {"sites": {"Ca": {"Vzz_1e21_V_per_m2": 0.48, "asymmetry": 0.47, "isotope": "43Ca", "quadrupole_coupling_size_MHz": 0.474, "highest_NQR_line_MHz": 0.099}, "Rh1": {"Vzz_1e21_V_per_m2": 2.87, "asymmetry": 0.0}, "Rh2": {"Vzz_1e21_V_per_m2": 3.34, "asymmetry": 0.0}, "Rh3": {"Vzz_1e21_V_per_m2": -1.97, "asymmetry": 0.84}, "Zn": {"Vzz_1e21_V_per_m2": 1.64, "asymmetry": 0.0, "Vzz_axis": "along c", "isotope": "67Zn", "quadrupole_coupling_size_MHz": 4.84, "highest_NQR_line_MHz": 1.45}, "Sn1": {"Vzz_1e21_V_per_m2": -3.71, "asymmetry": 0.0}, "Sn2": {"Vzz_1e21_V_per_m2": -7.57, "asymmetry": 0.04}}}, "structure": {"cell": {"a": 4.381, "c": 10.674}, "sites": [["Ca", "2g", 0, 0.5, 0.2508], ["Rh", "1a", 0, 0, 0], ["Rh", "1b", 0.5, 0.5, 0], ["Rh", "2g", 0, 0.5, 0.6272], ["Zn", "1c", 0.5, 0.5, 0.5], ["Sn", "1d", 0, 0, 0.5], ["Sn", "2g", 0, 0.5, 0.8686]], "relaxed_in": "r²SCAN", "starting_structure": "a calculated one from the Alexandria database"}, "ground_state": {"method": "r²SCAN", "program": "dft", "energy_above_hull_meV_per_atom": 35, "magnetic_order": "none"}, "notes_on_the_results": {"notes": ["At Ca, Rh1, Rh2, Rh3, Sn1 and Sn2, a coarser mesh of k-points may change the gradient by up to a quarter, or by 0.04 × 10²¹ V/m² where it is small.", "Where the asymmetry is near 1, Vzz's sign and axis say little."]}, "run_times": {"this_property": ["r²SCAN single point with electric field gradients, 2 runs (10 atoms): 18 s (968 k-points) and 28 s (1,960 k-points) on 16 vCPUs (AMD EPYC)."]}}